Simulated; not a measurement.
{"formula": "SrCa2VF8", "space_group": "P2/m", "property": "magnetocrystalline anisotropy and orbital moments", "method": {"name": "r²SCAN with spin–orbit coupling, in the projected form, by second variation", "program": "dft", "known_error": "On insulators with first-row d³ or high-spin d⁵ ions in our tests, it missed the measured anisotropy by up to 0.35 meV per magnetic atom. On eight of those in the DFT code, second variation missed by up to 0.13 meV, which was half of that crystal's measured value, and gave the wrong sign for one with a tiny anisotropy. r²SCAN has no unique form for spins that can tilt. On 60 random magnets with small cells, in the DFT code but with older PAW data and coarser k-meshes, the spin–orbit part in its multicollinear form, which we trust less, differed from the projected form's by a median of 21%, and had the other sign for 6. In the projected form, second variation came within 10% of self-consistent runs for 56 of the 58 of those that had both."}, "notes": ["These values belong to the calculated collinear order, which may well not be the real one, and another order would have others.", "The anisotropy field is 2K/M, the magnetic hardness is √(K/μ₀M²), and the bound on the energy product is for a coercivity as large as that field.", "The anisotropy is for 0 K, and includes the dipolar energy. We haven't tested the orbital moments against measurements.", "The remaining notes are on the crystal's structure and ground state.", "In our tests on five chlorides and bromides, the gap in r²SCAN with a U was up to 1.5 eV too narrow. We have tested no fluoride, whose gap may be several eV too narrow.", "r²SCAN+U can choose the wrong magnetic order, or give one to a crystal that really has none."], "caution": "Some of these results are doubtful; see the notes after them.", "structure": {"cell": {"a": 4.028, "b": 7.521, "c": 5.43, "beta": 93.95}, "sites": [["Sr", "1a", 0, 0, 0], ["Ca", "2l", 0.5, 0.2627, 0.5], ["V", "1b", 0, 0.5, 0], ["F", "2m", 0.4947, 0, 0.7372], ["F", "2n", 0.4384, 0.5, 0.2399], ["F", "4o", 0.0368, 0.2738, 0.7506]], "relaxed_in": "r²SCAN+U (U = 1 eV on V)", "starting_structure": "a calculated one from the Alexandria database"}, "values": {"anisotropy_constant_MJ_per_m3": 0.098, "anisotropy_energy_meV_per_magnetic_atom": 0.1, "easy_axis": "[1 0 −0.31]", "hard_axis": "[0.64 0 1]", "direction_is_clear_of_the_known_error": false, "anisotropy_field_T": 1.2, "magnetic_hardness_parameter": 1.65, "bound_on_the_energy_product_kJ_per_m3": 9, "spin_magnetisation_T": 0.21, "orbital_moments_μB": {"spins along [1 0 −0.31]": {"V": -0.032}, "spins along b": {"V": -0.028}}}, "ground_state": {"method": "r²SCAN+U", "program": "dft", "energy_above_hull_meV_per_atom": 63, "magnetic_order": "ferromagnetic", "kind_of_order_is_decided_in_this_method": false}, "notes_on_the_results": {"notes": ["Spin–orbit coupling is added to the collinear state by second variation. In r²SCAN the spin moments within atomic spheres are V 2.32 μB. This calculation leaves out the U, so its moments and gap differ from the ground state's. Without spin–orbit coupling, and on a rough k-mesh, the gap is about 2.0 eV.", "The easiest direction comes out as [1 0 −0.31]. Spins along b cost 0.100 meV per magnetic atom more, and along [0.64 0 1], the hardest, 0.104. The barrier between the first two is K = 0.098 MJ/m³. In our tests on insulators semilocal functionals have missed by as much as this K, so which direction is easiest is in some doubt.", "In meV per magnetic atom, the energy along b less that along [1 0 −0.31] is made of +0.081 from spin–orbit coupling in second variation and +0.019 from the dipolar fields between the atoms (without a sample's shape). Half the change in each element's spin–orbit energy is Sr +0.000, Ca +0.000, V +0.081, F +0.000. That splits what two elements cause together equally between them, and would add up to the first part if second order were exact.", "Orbital moments are means over a site's atoms, projected on orthogonalised (Löwdin) atomic orbitals, in second variation, and positive where parallel to the atom's spin.", "The dipolar part is summed over the spin density of the run without spin–orbit coupling. It leaves out each atom's field on itself, taking an atom to be all the points that lie nearest to it. With touching spheres as the atoms, it would be +0.028 meV per magnetic atom, in place of +0.019.", "In its projected form, r²SCAN sees the spin density only along the direction that is being tested, so a tilt of the spins away from that direction has no exchange field.", "The finest k-mesh has 576 points, with a smearing of 0.05 eV. The directions are compared by their free energies at that smearing. The PAW data and the cutoff, of 627 eV, are the defaults of the DFT code.", "The remaining notes are on the crystal's structure and ground state.", "The magnetic order is undecided, since the lowest states are too close to rank with confidence.", "The gap depends on the order: in r²SCAN+U and on the same k-points, another state, with opposed spins and no net moment, has a gap that is 0.30 eV wider."]}, "run_times": {"this_property": ["r²SCAN single point (12 atoms, 72 k-points, spin-polarised): 39 s on 4 vCPUs (Intel Xeon).", "NumPy and SciPy, dipolar sum over the spin density: 14 s on 4 vCPUs (Intel Xeon).", "r²SCAN single point with force-theorem magnetic anisotropy, continued from the converged state (12 atoms, 72 k-points, 576-point k-mesh for the non-self-consistent bands, spin-polarised): 6.5 min on 4 vCPUs (Intel Xeon).", "Together these used 30 vCPU-minutes."]}}